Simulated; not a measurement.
{"formula": "Ca3LaTi4O12", "space_group": "Pm", "property": "magnetic moments under pressure", "method": {"name": "r²SCAN+U (U = 1.4 eV on Ti), from cells of slightly less and more volume with the shape and atoms relaxed, at 0 K", "program": "dft", "known_error": "In our tests of r²SCAN on three strongly magnetic metals, the net moment's fall with pressure was within 12% of the measured one in two of them, but three times too small in YFe₂, and in 29 crystals whose d ln m/d ln V was 1 or more, another meta-GGA found no magnetic order in half, and typically differed by a factor of two in the rest."}, "notes": ["The remaining notes are on the crystal's structure and ground state.", "r²SCAN+U can choose the wrong magnetic order, or give one to a crystal that really has none."], "caution": "The crystal's structure or ground state is in some doubt; see the notes after the results.", "structure": {"cell": {"a": 5.431, "b": 7.724, "c": 5.487, "beta": 90.09}, "sites": [["Ca", "1a", 0, 0, 0], ["Ca", "1a", 0.4853, 0, 0.506], ["Ca", "1b", 0.5007, 0.5, 0.5826], ["La", "1b", 0.9872, 0.5, 0.075], ["Ti", "2c", 0.4924, 0.2445, 0.0434], ["Ti", "2c", 0.9931, 0.2453, 0.5428], ["O", "1a", 0.5694, 0, 0.07], ["O", "1a", 0.916, 0, 0.5564], ["O", "1b", 0.068, 0.5, 0.5374], ["O", "1b", 0.429, 0.5, 0.0208], ["O", "2c", 0.2004, 0.213, 0.2517], ["O", "2c", 0.2804, 0.2083, 0.7567], ["O", "2c", 0.7036, 0.293, 0.3311], ["O", "2c", 0.7805, 0.2818, 0.8309]], "relaxed_in": "r²SCAN+U (U = 1.4 eV on Ti)", "starting_structure": "a guess, made by putting other elements into another crystal's structure, and relaxing or resizing it with learned potentials"}, "values": {"log_moment_slope_with_log_volume": 0.56, "hydrostatic_bulk_modulus_GPa": 191}, "ground_state": {"method": "r²SCAN+U", "program": "dft", "energy_above_hull_meV_per_atom": 0, "magnetic_order": "ferromagnetic"}, "notes_on_the_results": {"notes": ["With 2% less and more volume (steps of 0.02 in ln V), and the shape and atoms relaxed, in the same magnetic order, the pressure changes by +3.98 and −3.65 GPa, which is a bulk modulus of 191 GPa. Each 1% of volume changes a by 0.31%, b by 0.34% and c by 0.35%, and the angles too.", "The integral of the spin density's size, which is 0.07 μB per atom, changes by −1.12% when squeezed and by +1.14% when stretched, so d ln m/d ln V is 0.56. The net moment doesn't change.", "The remaining notes are on the crystal's structure and ground state.", "The ground state's Fermi level lies about 0.6 eV above a gap of about 2.8 eV, with 1 electron between them for every 20 atoms.", "The crystal comes out as a metal with its U, which suits insulators: a U favours moments, and an order of charges or orbitals that would open a gap can be missed."]}, "run_times": {"this_property": ["r²SCAN+U relaxation in a fixed cell, 7 runs (20 atoms, 392 k-points, spin-polarised): from 2.7 min (3 steps) to 4.7 min (5 steps) on 16 vCPUs (AMD EPYC), summing to 24 min."]}}